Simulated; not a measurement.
{"material": "amorphous Zr₀.₆Ba₀.₄O₁.₆ on 4H-SiC", "family": "amorphous insulators on GaN and silicon carbide", "design": {"channel": "4H-SiC", "host": "Zr", "guest": "Ba", "share": 0.4, "nitrogen": 0}, "what": "one periodic stack of amorphous Zr₀.₆Ba₀.₄O₁.₆ and 4H-SiC(0001), with two interfaces", "formula": "Ba14Zr21C120H24O68Si120", "method": "Quenched from the melt with the learned potential PET-MAD, and partly relaxed in r²SCAN with the channel's inner planes held. The barriers use this stack's line-up, HSE06 edges for the channel, and dielectric-dependent PBE0 edges for the vibrating glass. The channel is two mirrored halves, whose backs are capped with hydrogen and face each other across a gap.", "check_against_measurements": {"summary": "Barriers for holes were compared with 18 photoemission values from three groups, mostly of simple oxides on GaN. A change of insulator within one group's values was 0.63 eV off, against 1.03 eV for predicting no change, but among the metal oxides alone it was hardly better than predicting no change. Barriers for electrons failed the same check (1.6 eV off, no better than no change), and oxynitrides, the interface's own dipole and the other properties are unchecked.", "properties": {"barrier for holes": {"bar": "missed, with an error in a change of 0.63 eV, where 0.5 was allowed and predicting no change gives 1.03", "least_change_taken_as_resolved": "0.65 eV"}}, "failed": {"barrier for electrons": "an error in a change of 1.63 eV, against a bar of 0.50 and 1.60 for predicting no change"}}, "known_limit": "Against 12 measured cases on GaN and SiC, ten of this method's conduction edges were within about 0.8 eV, as often high as low. MgO's was about 3 eV too low, and that of an oxide of Al and Ti 1.5 eV too high. So a change in the barrier for electrons between insulators was no better than predicting none.", "caveats": ["By our own rule, a cell is partly crystallised if its cations' strongest Bragg peak is over half a perfect crystal's. Glassy ones have 0.15 to 0.4 of it, and some lie between.", "The hybrid's gaps of these glasses can miss those of real films by about 2 eV either way. Silica's is 9.9 eV against a measured 8.9 (Afanas'ev and Stesmans, 2000), and MgO's barriers on GaN are 2.3 eV for holes and 0.1 for electrons, against a measured 1.2 and 2.8 (Supardan and colleagues, 2019)."], "quench_ps": 13.8, "partly_crystallised": false, "strongest_bragg_peak_of_the_cations": 0.268, "barriers_ev": {"electrons": 0.49, "holes": 2.136}, "r2scan_gap_at_one_k_point_ev": 1.657, "largest_force_left_ev_angstrom": 0.107, "structure_from_learned_potential": {"lattice_angstrom": [[9.228, 5.328, 0.0], [-9.228, 5.328, 0.0], [0.0, 0.0, 46.965]], "sites_fractional": [["Si", 0.0033, 0.5073, 0.5821], ["Si", 0.1664, 0.8349, 0.5839], ["Si", 0.9951, 0.0006, 0.5865], ["Si", 0.1674, 0.3335, 0.5827], ["Si", 0.3306, 0.6663, 0.5838], ["Si", 0.337, 0.1654, 0.5862], ["Si", 0.496, 0.4946, 0.5832], ["Si", 0.6621, 0.8291, 0.5851], ["Si", 0.5063, 0.0048, 0.5853], ["Si", 0.6712, 0.348, 0.584], ["Si", 0.833, 0.6684, 0.5722], ["Si", 0.8396, 0.1832, 0.5852], ["C", 0.1688, 0.6711, 0.5696], ["C", 0.3356, 0.9999, 0.5711], ["C", 0.166, 0.1638, 0.5717], ["C", 0.3336, 0.5014, 0.5698], ["C", 0.4997, 0.8334, 0.571], ["C", 0.4989, 0.3327, 0.57], ["C", 0.6636, 0.6649, 0.5697], ["C", 0.8298, 0.0034, 0.5727], ["C", 0.6697, 0.1758, 0.5714], ["C", 0.8377, 0.5039, 0.5677], ["C", 0.9998, 0.8378, 0.5699], ["C", 0.0043, 0.3402, 0.5693], ["Si", 0.1679, 0.6676, 0.5298], ["Si", 0.3344, 0.0002, 0.5308], ["Si", 0.1665, 0.1659, 0.5309], ["Si", 0.3328, 0.4999, 0.5299], ["Si", 0.4999, 0.8339, 0.5306], ["Si", 0.4987, 0.3319, 0.5302], ["Si", 0.6647, 0.6664, 0.5288], ["Si", 0.8326, 0.0015, 0.5313], ["Si", 0.6667, 0.1679, 0.5308], ["Si", 0.8339, 0.499, 0.5281], ["Si", 0.0015, 0.8358, 0.529], ["Si", 0.0007, 0.3341, 0.5297], ["C", 0.1667, 0.5, 0.5166], ["C", 0.3333, 0.8333, 0.5166], ["C", 0.1667, 1.0, 0.5166], ["C", 0.3333, 0.3333, 0.5166], ["C", 0.5, 0.6667, 0.5166], ["C", 0.5, 0.1667, 0.5166], ["C", 0.6667, 0.5, 0.5166], ["C", 0.8333, 0.8333, 0.5166], ["C", 0.6667, 1.0, 0.5166], ["C", 0.8333, 0.3333, 0.5166], ["C", 0.0, 0.6667, 0.5166], ["C", 0.0, 0.1667, 0.5166], ["Si", 0.1667, 0.5, 0.4763], ["Si", 0.3333, 0.8333, 0.4763], ["Si", 0.1667, 1.0, 0.4763], ["Si", 0.3333, 0.3333, 0.4763], ["Si", 0.5, 0.6667, 0.4763], ["Si", 0.5, 0.1667, 0.4763], ["Si", 0.6667, 0.5, 0.4763], ["Si", 0.8333, 0.8333, 0.4763], ["Si", 0.6667, 1.0, 0.4763], ["Si", 0.8333, 0.3333, 0.4763], ["Si", 0.0, 0.6667, 0.4763], ["Si", 0.0, 0.1667, 0.4763], ["C", 0.1667, 0.6667, 0.4628], ["C", 0.3333, 0.0, 0.4628], ["C", 0.1667, 0.1667, 0.4628], ["C", 0.3333, 0.5, 0.4628], ["C", 0.5, 0.8333, 0.4628], ["C", 0.5, 0.3333, 0.4628], ["C", 0.6667, 0.6667, 0.4628], ["C", 0.8333, 0.0, 0.4628], ["C", 0.6667, 0.1667, 0.4628], ["C", 0.8333, 0.5, 0.4628], ["C", 0.0, 0.8333, 0.4628], ["C", 0.0, 0.3333, 0.4628], ["Si", 0.1667, 0.6667, 0.4227], ["Si", 0.3333, 0.0, 0.4227], ["Si", 0.1667, 0.1667, 0.4227], ["Si", 0.3333, 0.5, 0.4227], ["Si", 0.5, 0.8333, 0.4227], ["Si", 0.5, 0.3333, 0.4227], ["Si", 0.6667, 0.6667, 0.4227], ["Si", 0.8333, 0.0, 0.4227], ["Si", 0.6667, 0.1667, 0.4227], ["Si", 0.8333, 0.5, 0.4227], ["Si", 0.0, 0.8333, 0.4227], ["Si", 0.0, 0.3333, 0.4227], ["C", 1.0, 0.5, 0.4094], ["C", 0.1667, 0.8333, 0.4094], ["C", 0.0, 0.0, 0.4094], ["C", 0.1667, 0.3333, 0.4094], ["C", 0.3333, 0.6667, 0.4094], ["C", 0.3333, 0.1667, 0.4094], ["C", 0.5, 0.5, 0.4094], ["C", 0.6667, 0.8333, 0.4094], ["C", 0.5, 1.0, 0.4094], ["C", 0.6667, 0.3333, 0.4094], ["C", 0.8333, 0.6667, 0.4094], ["C", 0.8333, 0.1667, 0.4094], ["Si", 1.0, 0.5, 0.3691], ["Si", 0.1667, 0.8333, 0.3691], ["Si", 0.0, 0.0, 0.3691], ["Si", 0.1667, 0.3333, 0.3691], ["Si", 0.3333, 0.6667, 0.3691], ["Si", 0.3333, 0.1667, 0.3691], ["Si", 0.5, 0.5, 0.3691], ["Si", 0.6667, 0.8333, 0.3691], ["Si", 0.5, 1.0, 0.3691], ["Si", 0.6667, 0.3333, 0.3691], ["Si", 0.8333, 0.6667, 0.3691], ["Si", 0.8333, 0.1667, 0.3691], ["C", 0.1667, 0.6667, 0.3556], ["C", 0.3333, 0.0, 0.3556], ["C", 0.1667, 0.1667, 0.3556], ["C", 0.3333, 0.5, 0.3556], ["C", 0.5, 0.8333, 0.3556], ["C", 0.5, 0.3333, 0.3556], ["C", 0.6667, 0.6667, 0.3556], ["C", 0.8333, 0.0, 0.3556], ["C", 0.6667, 0.1667, 0.3556], ["C", 0.8333, 0.5, 0.3556], ["C", 0.0, 0.8333, 0.3556], ["C", 0.0, 0.3333, 0.3556], ["H", 0.1667, 0.6667, 0.3328], ["H", 0.3333, 0.0, 0.3328], ["H", 0.1667, 0.1667, 0.3328], ["H", 0.3333, 0.5, 0.3328], ["H", 0.5, 0.8333, 0.3328], ["H", 0.5, 0.3333, 0.3328], ["H", 0.6667, 0.6667, 0.3328], ["H", 0.8333, 0.0, 0.3328], ["H", 0.6667, 0.1667, 0.3328], ["H", 0.8333, 0.5, 0.3328], ["H", 0.0, 0.8333, 0.3328], ["H", 0.0, 0.3333, 0.3328], ["Si", 0.0014, 0.5025, 0.0017], ["Si", 0.1637, 0.8328, 0.9986], ["Si", 0.0008, 0.0012, 0.9994], ["Si", 0.1653, 0.3349, 0.9991], ["Si", 0.3301, 0.6674, 0.9991], ["Si", 0.3357, 0.1662, 0.9987], ["Si", 0.5035, 0.5081, 0.9974], ["Si", 0.6702, 0.8394, 0.9999], ["Si", 0.499, 0.0025, 0.0084], ["Si", 0.6669, 0.3395, 0.9983], ["Si", 0.8338, 0.6693, 0.9985], ["Si", 0.8315, 0.1685, 0.9991], ["C", 0.1678, 0.6702, 0.0137], ["C", 0.3302, 0.9982, 0.014], ["C", 0.1686, 0.1687, 0.0123], ["C", 0.3345, 0.5029, 0.0122], ["C", 0.4996, 0.8341, 0.0131], ["C", 0.5006, 0.3382, 0.0119], ["C", 0.6685, 0.671, 0.0127], ["C", 0.8347, 0.0037, 0.0133], ["C", 0.6655, 0.1713, 0.0132], ["C", 0.833, 0.5027, 0.0132], ["C", 0.9996, 0.8339, 0.013], ["C", 0.9989, 0.3337, 0.0137], ["Si", 0.1667, 0.6672, 0.0536], ["Si", 0.3317, 0.9995, 0.0545], ["Si", 0.1671, 0.1675, 0.0529], ["Si", 0.3334, 0.5, 0.0528], ["Si", 0.4997, 0.8323, 0.0543], ["Si", 0.5001, 0.3351, 0.0526], ["Si", 0.6675, 0.6672, 0.053], ["Si", 0.8343, 0.0006, 0.0533], ["Si", 0.6674, 0.1687, 0.0542], ["Si", 0.8329, 0.5009, 0.0533], ["Si", 0.9994, 0.8329, 0.0531], ["Si", 0.0001, 0.333, 0.0535], ["C", 0.1667, 0.5, 0.0669], ["C", 0.3333, 0.8333, 0.0669], ["C", 0.1667, 1.0, 0.0669], ["C", 0.3333, 0.3333, 0.0669], ["C", 0.5, 0.6667, 0.0669], ["C", 0.5, 0.1667, 0.0669], ["C", 0.6667, 0.5, 0.0669], ["C", 0.8333, 0.8333, 0.0669], ["C", 0.6667, 1.0, 0.0669], ["C", 0.8333, 0.3333, 0.0669], ["C", 0.0, 0.6667, 0.0669], ["C", 0.0, 0.1667, 0.0669], ["Si", 0.1667, 0.5, 0.1072], ["Si", 0.3333, 0.8333, 0.1072], ["Si", 0.1667, 1.0, 0.1072], ["Si", 0.3333, 0.3333, 0.1072], ["Si", 0.5, 0.6667, 0.1072], ["Si", 0.5, 0.1667, 0.1072], ["Si", 0.6667, 0.5, 0.1072], ["Si", 0.8333, 0.8333, 0.1072], ["Si", 0.6667, 1.0, 0.1072], ["Si", 0.8333, 0.3333, 0.1072], ["Si", 0.0, 0.6667, 0.1072], ["Si", 0.0, 0.1667, 0.1072], ["C", 0.1667, 0.6667, 0.1207], ["C", 0.3333, 0.0, 0.1207], ["C", 0.1667, 0.1667, 0.1207], ["C", 0.3333, 0.5, 0.1207], ["C", 0.5, 0.8333, 0.1207], ["C", 0.5, 0.3333, 0.1207], ["C", 0.6667, 0.6667, 0.1207], ["C", 0.8333, 0.0, 0.1207], ["C", 0.6667, 0.1667, 0.1207], ["C", 0.8333, 0.5, 0.1207], ["C", 0.0, 0.8333, 0.1207], ["C", 0.0, 0.3333, 0.1207], ["Si", 0.1667, 0.6667, 0.1608], ["Si", 0.3333, 0.0, 0.1608], ["Si", 0.1667, 0.1667, 0.1608], ["Si", 0.3333, 0.5, 0.1608], ["Si", 0.5, 0.8333, 0.1608], ["Si", 0.5, 0.3333, 0.1608], ["Si", 0.6667, 0.6667, 0.1608], ["Si", 0.8333, 0.0, 0.1608], ["Si", 0.6667, 0.1667, 0.1608], ["Si", 0.8333, 0.5, 0.1608], ["Si", 0.0, 0.8333, 0.1608], ["Si", 0.0, 0.3333, 0.1608], ["C", 1.0, 0.5, 0.1741], ["C", 0.1667, 0.8333, 0.1741], ["C", 0.0, 0.0, 0.1741], ["C", 0.1667, 0.3333, 0.1741], ["C", 0.3333, 0.6667, 0.1741], ["C", 0.3333, 0.1667, 0.1741], ["C", 0.5, 0.5, 0.1741], ["C", 0.6667, 0.8333, 0.1741], ["C", 0.5, 1.0, 0.1741], ["C", 0.6667, 0.3333, 0.1741], ["C", 0.8333, 0.6667, 0.1741], ["C", 0.8333, 0.1667, 0.1741], ["Si", 1.0, 0.5, 0.2144], ["Si", 0.1667, 0.8333, 0.2144], ["Si", 0.0, 0.0, 0.2144], ["Si", 0.1667, 0.3333, 0.2144], ["Si", 0.3333, 0.6667, 0.2144], ["Si", 0.3333, 0.1667, 0.2144], ["Si", 0.5, 0.5, 0.2144], ["Si", 0.6667, 0.8333, 0.2144], ["Si", 0.5, 1.0, 0.2144], ["Si", 0.6667, 0.3333, 0.2144], ["Si", 0.8333, 0.6667, 0.2144], ["Si", 0.8333, 0.1667, 0.2144], ["C", 0.1667, 0.6667, 0.2279], ["C", 0.3333, 0.0, 0.2279], ["C", 0.1667, 0.1667, 0.2279], ["C", 0.3333, 0.5, 0.2279], ["C", 0.5, 0.8333, 0.2279], ["C", 0.5, 0.3333, 0.2279], ["C", 0.6667, 0.6667, 0.2279], ["C", 0.8333, 0.0, 0.2279], ["C", 0.6667, 0.1667, 0.2279], ["C", 0.8333, 0.5, 0.2279], ["C", 0.0, 0.8333, 0.2279], ["C", 0.0, 0.3333, 0.2279], ["H", 0.1667, 0.6667, 0.2507], ["H", 0.3333, 0.0, 0.2507], ["H", 0.1667, 0.1667, 0.2507], ["H", 0.3333, 0.5, 0.2507], ["H", 0.5, 0.8333, 0.2507], ["H", 0.5, 0.3333, 0.2507], ["H", 0.6667, 0.6667, 0.2507], ["H", 0.8333, 0.0, 0.2507], ["H", 0.6667, 0.1667, 0.2507], ["H", 0.8333, 0.5, 0.2507], ["H", 0.0, 0.8333, 0.2507], ["H", 0.0, 0.3333, 0.2507], ["Zr", 0.463, 0.6188, 0.6458], ["O", 0.7457, 0.6118, 0.7913], ["Zr", 0.5649, 0.56, 0.7726], ["O", 0.9707, 0.4112, 0.9168], ["O", 0.4708, 0.7061, 0.8472], ["O", 0.2488, 0.6603, 0.9044], ["Ba", 0.0205, 0.5624, 0.8698], ["O", 0.2184, 0.465, 0.8523], ["O", 0.4746, 0.3125, 0.8643], ["O", 0.3855, 0.8876, 0.7838], ["Zr", 0.0814, 0.4287, 0.6431], ["Zr", 0.3756, 0.5938, 0.8857], ["O", 0.2418, 0.0393, 0.7676], ["O", 0.8143, 0.1663, 0.9655], ["Ba", 0.4259, 0.3072, 0.9265], ["Ba", 0.1807, 0.1591, 0.6581], ["O", 0.9999, 0.5212, 0.6167], ["O", 0.8355, 0.6673, 0.9629], ["O", 0.0839, 0.5826, 0.6779], ["Zr", 0.1685, 0.5074, 0.9376], ["O", 0.7163, 0.4432, 0.9046], ["Zr", 0.3272, 0.7136, 0.7563], ["O", 0.5507, 0.5652, 0.8963], ["Ba", 0.6912, 0.9216, 0.8664], ["O", 0.6433, 0.7908, 0.6191], ["O", 0.5653, 0.5861, 0.6809], ["Ba", 0.32, 0.8658, 0.6544], ["O", 0.7389, 0.3815, 0.8459], ["O", 0.559, 0.8821, 0.7408], ["O", 0.1578, 0.343, 0.9644], ["Zr", 0.436, 0.4116, 0.7082], ["O", 0.3738, 0.5833, 0.7264], ["O", 0.352, 0.0595, 0.8336], ["O", 0.6595, 0.8435, 0.9655], ["O", 0.9972, 0.2872, 0.6746], ["O", 0.2213, 0.2956, 0.7144], ["O", 0.2956, 0.8391, 0.7211], ["Zr", 0.8809, 0.8295, 0.727], ["O", 0.5657, 0.0784, 0.8851], ["O", 0.3176, 0.6527, 0.6192], ["Zr", 0.7932, 0.0951, 0.7302], ["O", 0.9189, 0.9951, 0.7496], ["O", 0.1419, 0.8235, 0.6178], ["O", 0.9991, 0.994, 0.9649], ["O", 0.123, 0.5704, 0.7364], ["O", 0.3497, 0.1631, 0.6204], ["Zr", 0.8537, 0.4938, 0.9375], ["O", 0.6208, 0.0535, 0.826], ["O", 0.2521, 0.4142, 0.9104], ["O", 0.0082, 0.8318, 0.6913], ["O", 0.5228, 0.0074, 0.6197], ["Zr", 0.1295, 0.4196, 0.708], ["O", 0.0414, 0.737, 0.809], ["Ba", 0.8902, 0.6873, 0.6411], ["Zr", 0.663, 0.4978, 0.869], ["O", 0.8348, 0.851, 0.9161], ["O", 0.3461, 0.1423, 0.9656], ["O", 0.1641, 0.3354, 0.6175], ["Ba", 0.6048, 0.2352, 0.6544], ["O", 0.7776, 0.9152, 0.7015], ["Zr", 0.8799, 0.7962, 0.8158], ["Ba", 0.471, 0.1096, 0.7388], ["O", 0.9797, 0.98, 0.6208], ["Ba", 0.9466, 0.1434, 0.9282], ["Zr", 0.6148, 0.9459, 0.7916], ["Zr", 0.224, 0.9356, 0.8025], ["O", 0.6703, 0.6806, 0.7352], ["O", 0.681, 0.352, 0.9637], ["O", 0.5345, 0.7831, 0.9101], ["O", 0.2743, 0.48, 0.6676], ["Ba", 0.2066, 0.167, 0.8604], ["O", 0.012, 0.5118, 0.967], ["O", 0.5029, 0.386, 0.7464], ["O", 0.1632, 0.8389, 0.964], ["O", 0.8033, 0.7057, 0.8527], ["O", 0.395, 0.4323, 0.8003], ["O", 0.9541, 0.6976, 0.742], ["O", 0.4915, 0.4963, 0.6176], ["Zr", 0.3366, 0.565, 0.8178], ["O", 0.1587, 0.0248, 0.908], ["O", 0.9852, 0.6799, 0.915], ["O", 0.8641, 0.225, 0.619], ["Ba", 0.4152, 0.9227, 0.9313], ["O", 0.6859, 0.131, 0.7009], ["Zr", 0.0924, 0.7126, 0.7113], ["Zr", 0.5577, 0.1721, 0.8511], ["Ba", 0.9225, 0.4948, 0.7792], ["O", 0.3228, 0.6702, 0.9644], ["O", 0.4314, 0.2489, 0.6889], ["Ba", 0.1471, 0.207, 0.7712], ["O", 0.5189, 0.5299, 0.9625], ["O", 0.6986, 0.4056, 0.6163], ["O", 0.4898, 0.703, 0.7833], ["O", 0.2022, 0.5778, 0.7898], ["O", 0.7155, 0.1273, 0.7675], ["O", 0.9766, 0.2848, 0.7353], ["O", 0.0673, 0.9955, 0.817], ["Ba", 0.7701, 0.0164, 0.6519], ["Zr", 0.0293, 0.8679, 0.9335], ["O", 0.506, 0.7994, 0.6702], ["Zr", 0.6455, 0.7136, 0.9334], ["Zr", 0.563, 0.7612, 0.7085], ["O", 0.7561, 0.8921, 0.8084]]}, "structure_after_r2scan": {"lattice_angstrom": [[9.228, 5.328, 0.0], [-9.228, 5.328, 0.0], [0.0, 0.0, 46.965]], "sites_fractional": [["Si", 0.0033, 0.5041, 0.5819], ["Si", 0.166, 0.8326, 0.5842], ["Si", 0.9943, 0.9973, 0.5866], ["Si", 0.1676, 0.3316, 0.583], ["Si", 0.3309, 0.6651, 0.5834], ["Si", 0.339, 0.1641, 0.5858], ["Si", 0.4958, 0.4923, 0.5828], ["Si", 0.6597, 0.8245, 0.5853], ["Si", 0.5041, 0.0003, 0.5856], ["Si", 0.6702, 0.345, 0.584], ["Si", 0.8326, 0.6664, 0.5729], ["Si", 0.8375, 0.1773, 0.5857], ["C", 0.1681, 0.669, 0.5696], ["C", 0.3349, 0.9975, 0.5712], ["C", 0.1665, 0.1624, 0.5721], ["C", 0.333, 0.4994, 0.5698], ["C", 0.4996, 0.8318, 0.5708], ["C", 0.4995, 0.3312, 0.5697], ["C", 0.6635, 0.6629, 0.5695], ["C", 0.8289, 0.0001, 0.573], ["C", 0.6686, 0.1724, 0.572], ["C", 0.8371, 0.502, 0.568], ["C", 0.9997, 0.8356, 0.5701], ["C", 0.0025, 0.3358, 0.5697], ["Si", 0.1679, 0.6674, 0.5298], ["Si", 0.3343, 0.9994, 0.5308], ["Si", 0.1665, 0.1655, 0.531], ["Si", 0.3327, 0.4993, 0.5299], ["Si", 0.4999, 0.8337, 0.5305], ["Si", 0.4989, 0.3316, 0.5301], ["Si", 0.6649, 0.666, 0.5288], ["Si", 0.8321, 0.0008, 0.5314], ["Si", 0.6664, 0.1673, 0.531], ["Si", 0.8339, 0.4991, 0.5282], ["Si", 0.0011, 0.835, 0.5291], ["Si", 0.0006, 0.3335, 0.5299], ["C", 0.1667, 0.5, 0.5166], ["C", 0.3333, 0.8333, 0.5166], ["C", 0.1667, 1.0, 0.5166], ["C", 0.3333, 0.3333, 0.5166], ["C", 0.5, 0.6667, 0.5166], ["C", 0.5, 0.1667, 0.5166], ["C", 0.6667, 0.5, 0.5166], ["C", 0.8333, 0.8333, 0.5166], ["C", 0.6667, 1.0, 0.5166], ["C", 0.8333, 0.3333, 0.5166], ["C", 0.0, 0.6667, 0.5166], ["C", 0.0, 0.1667, 0.5166], ["Si", 0.1667, 0.5, 0.4763], ["Si", 0.3333, 0.8333, 0.4763], ["Si", 0.1667, 1.0, 0.4763], ["Si", 0.3333, 0.3333, 0.4763], ["Si", 0.5, 0.6667, 0.4763], ["Si", 0.5, 0.1667, 0.4763], ["Si", 0.6667, 0.5, 0.4763], ["Si", 0.8333, 0.8333, 0.4763], ["Si", 0.6667, 1.0, 0.4763], ["Si", 0.8333, 0.3333, 0.4763], ["Si", 0.0, 0.6667, 0.4763], ["Si", 0.0, 0.1667, 0.4763], ["C", 0.1667, 0.6667, 0.4628], ["C", 0.3333, 0.0, 0.4628], ["C", 0.1667, 0.1667, 0.4628], ["C", 0.3333, 0.5, 0.4628], ["C", 0.5, 0.8333, 0.4628], ["C", 0.5, 0.3333, 0.4628], ["C", 0.6667, 0.6667, 0.4628], ["C", 0.8333, 0.0, 0.4628], ["C", 0.6667, 0.1667, 0.4628], ["C", 0.8333, 0.5, 0.4628], ["C", 0.0, 0.8333, 0.4628], ["C", 0.0, 0.3333, 0.4628], ["Si", 0.1667, 0.6667, 0.4227], ["Si", 0.3333, 0.0, 0.4227], ["Si", 0.1667, 0.1667, 0.4227], ["Si", 0.3333, 0.5, 0.4227], ["Si", 0.5, 0.8333, 0.4227], ["Si", 0.5, 0.3333, 0.4227], ["Si", 0.6667, 0.6667, 0.4227], ["Si", 0.8333, 0.0, 0.4227], ["Si", 0.6667, 0.1667, 0.4227], ["Si", 0.8333, 0.5, 0.4227], ["Si", 0.0, 0.8333, 0.4227], ["Si", 0.0, 0.3333, 0.4227], ["C", 1.0, 0.5, 0.4094], ["C", 0.1667, 0.8333, 0.4094], ["C", 0.0, 0.0, 0.4094], ["C", 0.1667, 0.3333, 0.4094], ["C", 0.3333, 0.6667, 0.4094], ["C", 0.3333, 0.1667, 0.4094], ["C", 0.5, 0.5, 0.4094], ["C", 0.6667, 0.8333, 0.4094], ["C", 0.5, 1.0, 0.4094], ["C", 0.6667, 0.3333, 0.4094], ["C", 0.8333, 0.6667, 0.4094], ["C", 0.8333, 0.1667, 0.4094], ["Si", 1.0, 0.5, 0.3691], ["Si", 0.1667, 0.8333, 0.3691], ["Si", 0.0, 0.0, 0.3691], ["Si", 0.1667, 0.3333, 0.3691], ["Si", 0.3333, 0.6667, 0.3691], ["Si", 0.3333, 0.1667, 0.3691], ["Si", 0.5, 0.5, 0.3691], ["Si", 0.6667, 0.8333, 0.3691], ["Si", 0.5, 1.0, 0.3691], ["Si", 0.6667, 0.3333, 0.3691], ["Si", 0.8333, 0.6667, 0.3691], ["Si", 0.8333, 0.1667, 0.3691], ["C", 0.1667, 0.6667, 0.3556], ["C", 0.3333, 0.0, 0.3556], ["C", 0.1667, 0.1667, 0.3556], ["C", 0.3333, 0.5, 0.3556], ["C", 0.5, 0.8333, 0.3556], ["C", 0.5, 0.3333, 0.3556], ["C", 0.6667, 0.6667, 0.3556], ["C", 0.8333, 0.0, 0.3556], ["C", 0.6667, 0.1667, 0.3556], ["C", 0.8333, 0.5, 0.3556], ["C", 0.0, 0.8333, 0.3556], ["C", 0.0, 0.3333, 0.3556], ["H", 0.1667, 0.6667, 0.3328], ["H", 0.3333, 0.0, 0.3328], ["H", 0.1667, 0.1667, 0.3328], ["H", 0.3333, 0.5, 0.3328], ["H", 0.5, 0.8333, 0.3328], ["H", 0.5, 0.3333, 0.3328], ["H", 0.6667, 0.6667, 0.3328], ["H", 0.8333, 0.0, 0.3328], ["H", 0.6667, 0.1667, 0.3328], ["H", 0.8333, 0.5, 0.3328], ["H", 0.0, 0.8333, 0.3328], ["H", 0.0, 0.3333, 0.3328], ["Si", 0.0014, 0.5, 0.002], ["Si", 0.1636, 0.8306, 0.9992], ["Si", 0.0002, 0.9986, 0.9994], ["Si", 0.1639, 0.3315, 0.9996], ["Si", 0.3285, 0.6639, 0.9993], ["Si", 0.3347, 0.1635, 0.9994], ["Si", 0.5017, 0.5036, 0.9978], ["Si", 0.6693, 0.8362, 0.9996], ["Si", 0.499, 0.0012, 0.0084], ["Si", 0.6657, 0.3364, 0.9988], ["Si", 0.8327, 0.6661, 0.9986], ["Si", 0.8312, 0.1666, 0.9994], ["C", 0.1672, 0.6679, 0.0139], ["C", 0.33, 0.996, 0.0143], ["C", 0.1674, 0.166, 0.0126], ["C", 0.3335, 0.5001, 0.0123], ["C", 0.4989, 0.8322, 0.0127], ["C", 0.4996, 0.3355, 0.0123], ["C", 0.6674, 0.6682, 0.0126], ["C", 0.834, 0.0011, 0.0131], ["C", 0.6655, 0.1694, 0.0136], ["C", 0.833, 0.5004, 0.0132], ["C", 0.9987, 0.8317, 0.013], ["C", 0.9984, 0.3318, 0.014], ["Si", 0.1666, 0.6667, 0.0536], ["Si", 0.3318, 0.999, 0.0545], ["Si", 0.1668, 0.1669, 0.0529], ["Si", 0.3331, 0.4994, 0.0528], ["Si", 0.4995, 0.8322, 0.0542], ["Si", 0.4999, 0.3345, 0.0527], ["Si", 0.6674, 0.6668, 0.0529], ["Si", 0.8342, 0.0001, 0.0532], ["Si", 0.6671, 0.1681, 0.0543], ["Si", 0.8329, 0.5005, 0.0533], ["Si", 0.9992, 0.8323, 0.0531], ["Si", 0.9999, 0.3325, 0.0536], ["C", 0.1667, 0.5, 0.0669], ["C", 0.3333, 0.8333, 0.0669], ["C", 0.1667, 1.0, 0.0669], ["C", 0.3333, 0.3333, 0.0669], ["C", 0.5, 0.6667, 0.0669], ["C", 0.5, 0.1667, 0.0669], ["C", 0.6667, 0.5, 0.0669], ["C", 0.8333, 0.8333, 0.0669], ["C", 0.6667, 1.0, 0.0669], ["C", 0.8333, 0.3333, 0.0669], ["C", 0.0, 0.6667, 0.0669], ["C", 0.0, 0.1667, 0.0669], ["Si", 0.1667, 0.5, 0.1072], ["Si", 0.3333, 0.8333, 0.1072], ["Si", 0.1667, 1.0, 0.1072], ["Si", 0.3333, 0.3333, 0.1072], ["Si", 0.5, 0.6667, 0.1072], ["Si", 0.5, 0.1667, 0.1072], ["Si", 0.6667, 0.5, 0.1072], ["Si", 0.8333, 0.8333, 0.1072], ["Si", 0.6667, 1.0, 0.1072], ["Si", 0.8333, 0.3333, 0.1072], ["Si", 0.0, 0.6667, 0.1072], ["Si", 0.0, 0.1667, 0.1072], ["C", 0.1667, 0.6667, 0.1207], ["C", 0.3333, 0.0, 0.1207], ["C", 0.1667, 0.1667, 0.1207], ["C", 0.3333, 0.5, 0.1207], ["C", 0.5, 0.8333, 0.1207], ["C", 0.5, 0.3333, 0.1207], ["C", 0.6667, 0.6667, 0.1207], ["C", 0.8333, 0.0, 0.1207], ["C", 0.6667, 0.1667, 0.1207], ["C", 0.8333, 0.5, 0.1207], ["C", 0.0, 0.8333, 0.1207], ["C", 0.0, 0.3333, 0.1207], ["Si", 0.1667, 0.6667, 0.1608], ["Si", 0.3333, 0.0, 0.1608], ["Si", 0.1667, 0.1667, 0.1608], ["Si", 0.3333, 0.5, 0.1608], ["Si", 0.5, 0.8333, 0.1608], ["Si", 0.5, 0.3333, 0.1608], ["Si", 0.6667, 0.6667, 0.1608], ["Si", 0.8333, 0.0, 0.1608], ["Si", 0.6667, 0.1667, 0.1608], ["Si", 0.8333, 0.5, 0.1608], ["Si", 0.0, 0.8333, 0.1608], ["Si", 0.0, 0.3333, 0.1608], ["C", 1.0, 0.5, 0.1741], ["C", 0.1667, 0.8333, 0.1741], ["C", 0.0, 0.0, 0.1741], ["C", 0.1667, 0.3333, 0.1741], ["C", 0.3333, 0.6667, 0.1741], ["C", 0.3333, 0.1667, 0.1741], ["C", 0.5, 0.5, 0.1741], ["C", 0.6667, 0.8333, 0.1741], ["C", 0.5, 1.0, 0.1741], ["C", 0.6667, 0.3333, 0.1741], ["C", 0.8333, 0.6667, 0.1741], ["C", 0.8333, 0.1667, 0.1741], ["Si", 1.0, 0.5, 0.2144], ["Si", 0.1667, 0.8333, 0.2144], ["Si", 0.0, 0.0, 0.2144], ["Si", 0.1667, 0.3333, 0.2144], ["Si", 0.3333, 0.6667, 0.2144], ["Si", 0.3333, 0.1667, 0.2144], ["Si", 0.5, 0.5, 0.2144], ["Si", 0.6667, 0.8333, 0.2144], ["Si", 0.5, 1.0, 0.2144], ["Si", 0.6667, 0.3333, 0.2144], ["Si", 0.8333, 0.6667, 0.2144], ["Si", 0.8333, 0.1667, 0.2144], ["C", 0.1667, 0.6667, 0.2279], ["C", 0.3333, 0.0, 0.2279], ["C", 0.1667, 0.1667, 0.2279], ["C", 0.3333, 0.5, 0.2279], ["C", 0.5, 0.8333, 0.2279], ["C", 0.5, 0.3333, 0.2279], ["C", 0.6667, 0.6667, 0.2279], ["C", 0.8333, 0.0, 0.2279], ["C", 0.6667, 0.1667, 0.2279], ["C", 0.8333, 0.5, 0.2279], ["C", 0.0, 0.8333, 0.2279], ["C", 0.0, 0.3333, 0.2279], ["H", 0.1667, 0.6667, 0.2507], ["H", 0.3333, 0.0, 0.2507], ["H", 0.1667, 0.1667, 0.2507], ["H", 0.3333, 0.5, 0.2507], ["H", 0.5, 0.8333, 0.2507], ["H", 0.5, 0.3333, 0.2507], ["H", 0.6667, 0.6667, 0.2507], ["H", 0.8333, 0.0, 0.2507], ["H", 0.6667, 0.1667, 0.2507], ["H", 0.8333, 0.5, 0.2507], ["H", 0.0, 0.8333, 0.2507], ["H", 0.0, 0.3333, 0.2507], ["Zr", 0.4435, 0.5971, 0.6447], ["O", 0.7363, 0.5721, 0.7912], ["Zr", 0.5473, 0.509, 0.775], ["O", 0.9692, 0.3979, 0.9175], ["O", 0.4536, 0.6776, 0.8463], ["O", 0.2452, 0.6438, 0.9038], ["Ba", 0.0144, 0.5505, 0.8706], ["O", 0.2086, 0.4286, 0.8536], ["O", 0.469, 0.2715, 0.8666], ["O", 0.3694, 0.8328, 0.7855], ["Zr", 0.0542, 0.3984, 0.6434], ["Zr", 0.3702, 0.5711, 0.8858], ["O", 0.2365, 0.9917, 0.7683], ["O", 0.8144, 0.1665, 0.9658], ["Ba", 0.4214, 0.2913, 0.9268], ["Ba", 0.1852, 0.1444, 0.6556], ["O", 0.9996, 0.5134, 0.6165], ["O", 0.8319, 0.6605, 0.963], ["O", 0.0307, 0.5399, 0.6751], ["Zr", 0.1671, 0.4966, 0.9382], ["O", 0.7222, 0.4264, 0.9036], ["Zr", 0.3076, 0.6617, 0.7559], ["O", 0.5499, 0.5453, 0.8944], ["Ba", 0.693, 0.8862, 0.866], ["O", 0.6363, 0.7806, 0.6191], ["O", 0.5358, 0.5456, 0.6799], ["Ba", 0.3159, 0.8473, 0.6548], ["O", 0.7294, 0.3473, 0.8447], ["O", 0.5419, 0.831, 0.7419], ["O", 0.1546, 0.3347, 0.965], ["Zr", 0.4459, 0.379, 0.7107], ["O", 0.3559, 0.5356, 0.7272], ["O", 0.344, 0.0156, 0.8353], ["O", 0.6598, 0.8356, 0.965], ["O", 0.9901, 0.2496, 0.6747], ["O", 0.229, 0.259, 0.7105], ["O", 0.2743, 0.784, 0.7216], ["Zr", 0.8553, 0.7676, 0.7281], ["O", 0.5774, 0.0522, 0.8853], ["O", 0.321, 0.6544, 0.6186], ["Zr", 0.7843, 0.043, 0.7315], ["O", 0.8974, 0.9267, 0.7532], ["O", 0.1433, 0.8226, 0.6183], ["O", 0.9984, 0.9889, 0.9648], ["O", 0.1007, 0.5139, 0.7352], ["O", 0.3582, 0.1626, 0.6199], ["Zr", 0.8517, 0.4801, 0.9381], ["O", 0.6133, 0.0151, 0.8256], ["O", 0.2523, 0.4005, 0.912], ["O", 0.9905, 0.7882, 0.6938], ["O", 0.5174, 0.9975, 0.6202], ["Zr", 0.1238, 0.3707, 0.7079], ["O", 0.0346, 0.6948, 0.8097], ["Ba", 0.8906, 0.6665, 0.6411], ["Zr", 0.654, 0.4636, 0.8682], ["O", 0.832, 0.8383, 0.916], ["O", 0.3432, 0.1365, 0.9664], ["O", 0.1657, 0.3337, 0.6179], ["Ba", 0.6151, 0.2212, 0.6533], ["O", 0.7607, 0.8639, 0.7031], ["Zr", 0.8731, 0.7588, 0.8149], ["Ba", 0.461, 0.0594, 0.7378], ["O", 0.9787, 0.9756, 0.6209], ["Ba", 0.9383, 0.1313, 0.9284], ["Zr", 0.5978, 0.8966, 0.7923], ["Zr", 0.2184, 0.8923, 0.8037], ["O", 0.6377, 0.6085, 0.7334], ["O", 0.6771, 0.3472, 0.9642], ["O", 0.5274, 0.7579, 0.9103], ["O", 0.2495, 0.4751, 0.6674], ["Ba", 0.202, 0.1351, 0.8595], ["O", 0.0124, 0.507, 0.9672], ["O", 0.4743, 0.3284, 0.7508], ["O", 0.1625, 0.8334, 0.9645], ["O", 0.8051, 0.6709, 0.8522], ["O", 0.386, 0.3892, 0.8046], ["O", 0.922, 0.6282, 0.7412], ["O", 0.4898, 0.4868, 0.6172], ["Zr", 0.3209, 0.5246, 0.8186], ["O", 0.1611, 0.0084, 0.9084], ["O", 0.9855, 0.6678, 0.9164], ["O", 0.8601, 0.2125, 0.6203], ["Ba", 0.4078, 0.9023, 0.9299], ["O", 0.6837, 0.0898, 0.7029], ["Zr", 0.0672, 0.6573, 0.7109], ["Zr", 0.555, 0.1362, 0.8513], ["Ba", 0.9056, 0.4463, 0.7813], ["O", 0.3204, 0.6629, 0.9644], ["O", 0.4518, 0.2213, 0.6918], ["Ba", 0.143, 0.1577, 0.7702], ["O", 0.5157, 0.5205, 0.9628], ["O", 0.698, 0.3982, 0.6167], ["O", 0.4731, 0.6515, 0.7835], ["O", 0.1832, 0.5233, 0.789], ["O", 0.706, 0.0783, 0.7681], ["O", 0.9792, 0.2211, 0.7352], ["O", 0.0613, 0.9563, 0.8167], ["Ba", 0.7676, 0.991, 0.6534], ["Zr", 0.0267, 0.8569, 0.9343], ["O", 0.4988, 0.775, 0.671], ["Zr", 0.6436, 0.6985, 0.9342], ["Zr", 0.5437, 0.7157, 0.7081], ["O", 0.74, 0.8452, 0.8101]]}, "definitions": "The barrier for holes is the channel's valence edge less the insulator's, and that for electrons is the insulator's conduction edge less the channel's. By our own rule, the glass's valence edge passes over one filled level for every 20 anions, which in oxides usually puts it 0.2 to 0.7 eV under the highest, and with nitrogen can put it further. Its conduction edge passes over up to as many empty levels that are spread over fewer than ten atoms.", "run_times": ["r²SCAN and HSE06 on the channel's crystal (8 atoms): 8 s on 16 vCPUs (Intel Xeon).", "melt, quench and vibrations of the glass with PET-MAD, 6 runs (96 atoms): 1,383 to 2,391 s each on 4 vCPUs (AMD EPYC).", "r²SCAN relaxation of the glass in the DFT code, 6 runs (96 atoms): 155 to 1,213 s each on 16 vCPUs (Intel Xeon).", "levels of the glass in the DFT code, once with HSE06 and twice with dielectric-dependent PBE0, 6 runs (96 atoms): 317 to 532 s each on 16 vCPUs (Intel Xeon).", "melt and quench of the insulator on the channel with PET-MAD, 10 runs (271 atoms): 1,001 to 1,258 s each on 16 vCPUs (Intel Xeon).", "r²SCAN relaxation of the stack in the DFT code, 10 runs (367 atoms): 200 to 498 s each on 16 vCPUs (Intel Xeon)."]}